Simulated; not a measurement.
{"formula": "LaCuAu4Ga2", "space_group": "R-3m", "property": "plasma frequency and Fermi velocity", "method": {"name": "r²SCAN", "program": "The DFT code and BoltzTraP2 26.3.1", "known_error": "In our tests on 28 metals, its plasma frequencies missed the measured ones by 13% in the median and were mostly too high, most of all in the magnets Fe and FeSn, at 1.7 and 2.6 times the measured."}, "notes": ["BoltzTraP2 interpolated the bands from 438 irreducible k-points. The sums over the Fermi surface are at 300 K, without spin–orbit coupling. The plasma frequency is Drude's, unscreened. All electrons are taken to have one mean free path λ, which isn't calculated. Correlations that make electrons heavier are left out."], "values": {"plasma_frequency_eV": 5.32, "rms_fermi_velocity_1e5_m_per_s": 7.93, "resistivity_times_mean_free_path_1e-16_ohm_m2": 14.2, "lowest_plasma_frequency_eV": 3.13, "highest_plasma_frequency_eV": 6.13, "resistivity_times_mean_free_path_along_best_axis_1e-16_ohm_m2": 10.9, "resistivity_times_mean_free_path_along_worst_axis_1e-16_ohm_m2": 34.3}, "structure": {"cell": {"a": 4.425, "c": 26.998}, "sites": [["La", "3a", 0, 0, 0], ["Cu", "3b", 0, 0, 0.5], ["Au", "6c", 0, 0, 0.137], ["Au", "6c", 0, 0, 0.4016], ["Ga", "6c", 0, 0, 0.2404]], "relaxed_in": "r²SCAN", "starting_structure": "a calculated one from the Alexandria database"}, "ground_state": {"method": "r²SCAN", "program": "dft", "energy_above_hull_meV_per_atom": 70, "magnetic_order": "none"}, "notes_on_the_results": {"notes": ["The plasma frequency is 6.13 eV in the ab plane and 3.13 along c, with a root mean square of 5.32. On their own k-mesh, these sums have 0.33 states per eV and atom at the Fermi level.", "The resistivity times λ is 10.9 × 10⁻¹⁶ Ω m² in the ab plane and 34.3 along c, with a harmonic mean of 14.2."]}, "run_times": {"this_property": ["r²SCAN single point with band energies (8 atoms, 392 k-points, bands at 66 k-points): 28 s on 4 vCPUs (Intel Xeon).", "r²SCAN single point with band energies, 4 runs (8 atoms, 392 k-points): from 18 s (bands at 144 k-points) to 35 s (bands at 320 k-points) on 16 vCPUs (Intel Xeon), summing to 92 s.", "BoltzTraP2, band interpolation and Boltzmann transport, 3 runs (8 atoms, 6 bands): from 7 s (66 irreducible k-points) to 10 s (438 irreducible k-points) on 4 vCPUs (AMD EPYC), summing to 27 s.", "Together these used 28 vCPU-minutes."]}}